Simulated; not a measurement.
{"formula": "SrIn2Se4", "space_group": "Fddd", "property": "point defect", "of": {"defect": "Se on In's site", "site": ["In", "32h", 0.0883, 0.0001, 0.9458]}, "method": {"name": "HSE06 supercell at one k-point, with the atoms held where r²SCAN+rVV10 left them after a search in PBEsol, and corrected for its size", "program": "VASP 6.6.1, with our DFT code for the band gap and the permittivities, and pydefect 0.10.1 for the correction", "known_error": "This sort of defect wasn't checked systematically, but donors' levels deeper than 0.1 eV were 0.3 eV from measured ones on average, and anion vacancies' 0.5 eV."}, "notes": ["Charges from +3 to −3 were calculated, in a supercell of 56 atoms whose images lie 12.9 Å apart. There, at one mean-value k-point, away from Γ, VASP relaxed 29 defect structures with PBEsol, and then, with r²SCAN+rVV10, the best at each charge that the defect held. A relaxation stops, often at its first step in the second functional, once it is predicted to gain under 4 meV more in the first or 8 meV in the second, and that gain is counted. One that runs out of steps may have up to 50 meV left. The size correction (after Kumagai and Oba) uses a static permittivity of 8.7 to 11.7 by axis. Of two sites it is on the one that is lowest at a charge of +3, by 0.05 eV in PBEsol. Its other charges were started only there, and on another site its levels may differ.", "Only the nearest neighbours are listed, so longer bonds may be left out.", "The remaining notes are on the crystal's structure and ground state.", "The gap in r²SCAN+rVV10 is typically 20 to 30% too narrow, by our tests."], "caution": "Some of these results are doubtful; see the notes after them.", "values": {"host_band_gap_eV": 2.55, "stable_charges": [3, 2, 1, 0, -1, -3], "transition_levels": [{"charges": "+3/+2", "above_valence_band_eV": 0.26, "below_conduction_band_eV": 2.29}, {"charges": "+2/+1", "above_valence_band_eV": 0.28, "below_conduction_band_eV": 2.27}, {"charges": "+1/0", "above_valence_band_eV": 1.08, "below_conduction_band_eV": 1.47}, {"charges": "0/-1", "above_valence_band_eV": 1.14, "below_conduction_band_eV": 1.41}, {"charges": "-1/-3", "above_valence_band_eV": 2.31, "below_conduction_band_eV": 0.24}]}, "structure": {"origin_choice": 2, "cell": {"a": 13.551, "b": 21.907, "c": 21.977}, "sites": [["Sr", "8a", 0.125, 0.125, 0.125], ["Sr", "8b", 0.125, 0.125, 0.625], ["Sr", "16f", 0.125, 0.3722, 0.125], ["In", "32h", 0.0883, 0.0001, 0.9458], ["In", "32h", 0.1248, 0.2506, 0.4888], ["Se", "32h", 0.0014, 0.0901, 0.4999], ["Se", "32h", 0.0012, 0.3409, 0.2498], ["Se", "32h", 0.0094, 0.0014, 0.1577], ["Se", "32h", 0.0178, 0.2514, 0.5889]], "relaxed_in": "r²SCAN+rVV10", "starting_structure": "a calculated one from the Materials Project"}, "ground_state": {"method": "r²SCAN+rVV10", "program": "our DFT code", "energy_above_hull_meV_per_atom": 0, "magnetic_order": "none"}, "notes_on_the_results": {"notes": ["VASP then ran HSE06 on seven of the defect's structures and on the perfect cell, with the atoms held. Those are the states that were stable in r²SCAN or might become so, and the hybrid hasn't tested any other charge. The valence-band top is the perfect cell's highest level, moved by r²SCAN's step from its k-point to the true top, and the gap of 2.6 eV is HSE06's by our DFT code.", "As the Fermi level rises through the gap, the defect's charge goes from +3 to +2, then +1, then 0, then −1, then −3. (+3/+2) lies 0.26 eV above the valence-band top and 2.29 eV below the conduction-band bottom. (+2/+1) lies 0.28 eV above the valence-band top and 2.27 eV below the conduction-band bottom. (+1/0) lies 1.08 eV above the valence-band top and 1.47 eV below the conduction-band bottom. (0/−1) lies 1.14 eV above the valence-band top and 1.41 eV below the conduction-band bottom. (−1/−3) lies 2.31 eV above the valence-band top and 0.24 eV below the conduction-band bottom. It takes more than one electron at once (negative U), and there the charge −2 lies 0.12 eV higher.", "Counting from the valence-band top, the study from r²SCAN+rVV10's energies, in the same gap, has (+3/+1) at 0.11 eV; (+1/0) at 1.01 eV; (0/−1) at 1.15 eV; (−1/−3) at 2.20 eV.", "At a charge of +3, it has 3 Se at 2.39 to 2.42 Å, where In had 4 Se at 2.55 to 2.63 Å (of which 1 Se is now 3.36 Å away), and one Se atom has moved 0.9 Å away from the defect's site, and two Se have formed a bond of 2.41 Å. At a charge of +2, with one unpaired electron and 81% of the atoms' spin on three Se, it has 3 Se at 2.40 to 2.62 Å, where In had 4 Se at 2.55 to 2.63 Å (of which 1 Se is now 3.39 Å away), and one Se atom has moved 0.8 Å away from the defect's site, and two Se have formed a bond of 2.47 Å. At a charge of +1, it has 4 Se at 2.41 to 2.64 Å, where In had 4 Se at 2.55 to 2.63 Å. At a charge of 0, with one unpaired electron and 87% of the atoms' spin on two Se, it has 4 Se at 2.54 to 2.96 Å, where In had 4 Se at 2.55 to 2.63 Å, and lies 0.4 Å off the site. At a charge of −1, it has 3 Se at 2.52 to 2.69 Å, where In had 4 Se at 2.55 to 2.63 Å (of which 1 Se is now 3.60 Å away), and lies 0.5 Å off the site.", "That near the valence-band top, and at so high a charge, (+3/+2) and (+2/+1) may not lie in the gap at all, given the error of the correction for the cell's size. That near the conduction-band bottom, and at so high a charge, (−1/−3) may not lie in the gap at all, given the error of the correction for the cell's size.", "The charges +2 and 0 are stable by 0.03 eV at most, which is within this method's error, so they may not all be stable. HSE06 often makes so wide a gap too narrow, by a few tenths of an eV or, in the widest, by over 2 eV, so levels may lie further from one edge or both than is given, and one just inside the true gap may be missed."]}, "run_times": {"this_property": ["Our DFT code, r²SCAN single point, 2 runs (56 atoms): 53 s (2×2×2 k-mesh) and 74 s (3×3×3 k-mesh) on 4 vCPUs (Intel Xeon 6975P-C).", "Our DFT code, r²SCAN single point with band energies, 3 runs (56 atoms): from 82 s (3×3×3 k-mesh, bands at 4 k-points) to 6.0 min (2×2×2 k-mesh, bands at 12 k-points) on 4 vCPUs, summing to 11 min.", "Our DFT code, HSE06 single point with band energies (56 atoms, 4 k-points, bands at 2 k-points): 10 min on 32 vCPUs (AMD EPYC).", "Our DFT code, r²SCAN DFPT Γ-point phonons, permittivity and Born charges with their ground state (56 atoms, 16 k-points, further k-points of its own for the field's response): 14 min on 16 vCPUs (AMD EPYC).", "pydefect, finite-size charge corrections, 38 runs: 2 to 3 s each on 4 vCPUs, summing to 79 s.", "Its runs, timed or not, include those on the perfect crystal, and the semilocal search for the defect's structures."]}}